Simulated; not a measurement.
{"formula": "Ga4SiO8", "space_group": "C2/m", "property": "point defect", "of": {"defect": "N on O's site", "site": ["O", "4i", 0.3544, 0, 0.5367]}, "method": {"name": "HSE06 supercell at one k-point, with the atoms held where r²SCAN left them after a search in PBEsol, and corrected for its size", "program": "VASP 6.6.1, with our DFT code for the band gap and the permittivities, and pydefect 0.10.1 for the correction"}, "notes": ["Only the nearest neighbours are listed, so longer bonds may be left out.", "The remaining notes are on the crystal's structure and ground state.", "The gap in r²SCAN is typically 20 to 30% too narrow, by our tests."], "caution": "Some of these results are doubtful; see the notes after them.", "structure": {"cell": {"a": 12.291, "b": 2.942, "c": 9.311, "beta": 126.2}, "sites": [["Ga", "4i", 0.2435, 0, 0.6434], ["Ga", "4i", 0.461, 0, 0.2774], ["Si", "2a", 0, 0, 0], ["O", "4i", 0.1156, 0, 0.7031], ["O", "4i", 0.1523, 0, 0.2066], ["O", "4i", 0.3544, 0, 0.5367], ["O", "4i", 0.4447, 0, 0.0681]], "relaxed_in": "r²SCAN", "starting_structure": "a calculated one from the Alexandria database"}, "values": {"host_band_gap_eV": 4.59, "stable_charges": [0, -1], "transition_levels": [{"charges": "0/-1", "above_valence_band_eV": 1.57, "below_conduction_band_eV": 3.03}]}, "ground_state": {"method": "r²SCAN", "program": "our DFT code", "energy_above_hull_meV_per_atom": 65, "magnetic_order": "none"}, "notes_on_the_results": {"notes": ["Charges from +1 to −1 were calculated, in a supercell of 78 atoms whose images lie 9.6 Å apart. There, at one mean-value k-point, away from Γ, VASP relaxed eleven defect structures with PBEsol, and then, with r²SCAN, the best at each charge that the defect held. A relaxation stops, often at its first step in the second functional, once it is predicted to gain under 4 meV more in the first or 8 meV in the second, and that gain is counted. One that runs out of steps may have up to 50 meV left. The size correction (after Kumagai and Oba) uses a static permittivity of 8.8 to 12.5 by axis. Of three sites it is on the one that is lowest at a charge of −1, by 0.23 and 0.56 eV in PBEsol. Its other charges were started only there, and on another site its levels may differ. Of the four sites that O has, only three were calculated.", "VASP then ran HSE06 on two of the defect's structures and on the perfect cell, with the atoms held. Those are the states that were stable in r²SCAN or might become so, and the hybrid hasn't tested any other charge. The valence-band top is the perfect cell's highest level, moved by r²SCAN's step from its k-point to the true top, and the gap of 4.6 eV is HSE06's by our DFT code.", "As the Fermi level rises through the gap, the defect's charge goes from 0 to −1. (0/−1) lies 1.57 eV above the valence-band top and 3.03 eV below the conduction-band bottom. No positive state was found to be stable in the gap.", "Counting from the valence-band top, the study from r²SCAN's energies, in the same gap, has (0/−1) at 1.69 eV.", "At a charge of −1, it has 4 Ga at 1.84 to 1.98 Å, where O had 4 Ga at 1.87 to 2.11 Å. At a charge of 0, with one unpaired electron and 71% of the atoms' spin on one N, it has 4 Ga at 1.89 to 2.30 Å, where O had 4 Ga at 1.87 to 2.11 Å.", "HSE06 often makes so wide a gap too narrow, by a few tenths of an eV or, in the widest, by over 2 eV, so levels may lie further from one edge or both than is given, and one just inside the true gap may be missed."], "on_the_method": {"known_error": "Only two deep acceptors' levels were checked, which were 0.06 and 0.13 eV deeper than measured."}}, "run_times": {"this_property": ["Our DFT code, r²SCAN single point (13 atoms, 81 k-points): 6 s on 4 vCPUs (AMD EPYC).", "Our DFT code, HSE06 single point with band energies (13 atoms, 48 k-points, bands at 1 k-point): 34 s on 16 vCPUs (AMD EPYC).", "Our DFT code, r²SCAN single point with band energies (13 atoms, 144 k-points, bands at 4 k-points): 9 s on 4 vCPUs (AMD EPYC).", "Our DFT code, r²SCAN DFPT Γ-point phonons, permittivity and Born charges with their ground state (13 atoms, 81 k-points, further k-points of its own for the field's response): 24 s on 16 vCPUs (AMD EPYC).", "pydefect, finite-size charge corrections, 12 runs: 2 to 3 s each on 4 vCPUs (AMD EPYC), summing to 31 s.", "Its runs, timed or not, include those on the perfect crystal, and the semilocal search for the defect's structures."]}}